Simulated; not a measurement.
{"formula": "K6Ti2OS6", "space_group": "P2_1/c", "property": "Bader charges", "method": {"name": "r²SCAN+rVV10, with Bader's analysis of the density", "program": "our DFT code", "known_error": "In our tests on over 100 crystals, our DFT code's and VASP's mean charges of an element differed by 0.01 e in the median, and by about 0.3 e at most, in perchlorates, where our DFT code's match a calculation with all the electrons."}, "notes": ["Sites are numbered by element in the order of the structure's list, and are given only where an element's atoms differ by 0.05 e or more.", "A Bader charge is not an oxidation state: in a salt it's usually smaller, and in an alloy it also counts how the atoms share the space.", "Our own script averages the atoms' charges, and gives any maximum of the density on a bond between two like atoms of a non-metal or metalloid to those atoms.", "The remaining notes are on the crystal's structure and ground state.", "The gap in r²SCAN+rVV10 is typically 20 to 30% too narrow, by our tests."], "structure": {"cell": {"a": 13.235, "b": 10.273, "c": 12.882, "beta": 105.29}, "sites": [["K", "4e", 0.0086, 0.1591, 0.3978], ["K", "4e", 0.0841, 0.0223, 0.1623], ["K", "4e", 0.2011, 0.7403, 0.4371], ["K", "4e", 0.2847, 0.2171, 0.5858], ["K", "4e", 0.4059, 0.5464, 0.8269], ["K", "4e", 0.4683, 0.1702, 0.8971], ["Ti", "4e", 0.1806, 0.1311, 0.7953], ["Ti", "4e", 0.3397, 0.6071, 0.2173], ["O", "4e", 0.2872, 0.045, 0.7576], ["S", "4e", 0.0345, 0.1462, 0.6557], ["S", "4e", 0.145, 0.0549, 0.9456], ["S", "4e", 0.2218, 0.7302, 0.6966], ["S", "4e", 0.2456, 0.1689, 0.3353], ["S", "4e", 0.3764, 0.5715, 0.0601], ["S", "4e", 0.492, 0.6498, 0.3424]], "relaxed_in": "r²SCAN+rVV10", "starting_structure": "a measured one from the Crystallography Open Database"}, "values": {"mean_charges_e": {"K": 0.82, "Ti": 1.89, "O": -1.24, "S": -1.25}, "charges_of_unlike_sites_e": {"S1": -1.28, "S2": -1.25, "S3": -1.25, "S4": -1.21, "S5": -1.21, "S6": -1.27}, "mean_basin_volumes_Å3": {"K": 22.4, "Ti": 9.8, "O": 17.9, "S": 40.4}}, "ground_state": {"method": "r²SCAN+rVV10", "program": "our DFT code", "energy_above_hull_meV_per_atom": 0, "magnetic_order": "none"}, "run_times": {"this_property": ["Our DFT code, r²SCAN+rVV10 single point with Bader charges (60 atoms, 24 k-points): 47 s on 16 vCPUs (AMD EPYC)."]}}